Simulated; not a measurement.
{"formula": "Ba2Sn3O8", "space_group": "C2/m", "property": "point defect", "of": {"defect": "Sn on Ba's site"}, "method": {"name": "DD-RSH-CAM supercell at one k-point, with the atoms held where r²SCAN left them after a search in PBEsol, and corrected for its size", "program": "VASP 6.6.1, with our DFT code for the band gap and the permittivities, and pydefect 0.10.1 for the correction", "known_error": "This sort of defect wasn't checked systematically, but donors' levels deeper than 0.1 eV were 0.4 eV from measured ones on average, and anion vacancies' 0.2 eV."}, "notes": ["Charges from +2 to 0 were calculated, in a supercell of 65 atoms whose images lie 10.2 Å apart. There, at one mean-value k-point, away from Γ, VASP relaxed twelve defect structures with PBEsol, and then, with r²SCAN, the best at each charge that the defect held. A relaxation stops, often at its first step in the second functional, once it is predicted to gain under 4 meV more in the first or 8 meV in the second, and that gain is counted. One that runs out of steps may have up to 50 meV left. The size correction (after Kumagai and Oba) uses a static permittivity of 9.3 to 10.4 by axis.", "VASP then ran DD-RSH-CAM on three of the defect's structures and on the perfect cell, with the atoms held. Those are the states that were stable in r²SCAN or might become so, and the hybrid hasn't tested any other charge. The valence-band top is the perfect cell's highest level, moved by r²SCAN's step from its k-point to the true top, and the gap of 5.5 eV is DD-RSH-CAM's by our DFT code. These values leave out spin–orbit coupling, which hardly changes the ground state's gap. DD-RSH-CAM's share of exact exchange falls from 100% at short range to 28% at long range, which is the inverse of the crystal's electronic permittivity, and is half way between at 0.4 Å.", "Only the nearest neighbours are listed, so longer bonds may be left out.", "The remaining notes are on the crystal's structure and ground state.", "The gap in r²SCAN is typically 20 to 30% too narrow, by our tests."], "caution": "Some of these results are doubtful; see the notes after them.", "structure": {"cell": {"a": 12.628, "b": 6.49, "c": 5.475, "beta": 110.01}, "sites": [["Ba", "4i", 0.2822, 0, 0.832], ["Sn", "2a", 0, 0, 0], ["Sn", "4h", 0, 0.2594, 0.5], ["O", "4i", 0.0914, 0, 0.4031], ["O", "4i", 0.3966, 0, 0.5215], ["O", "8j", 0.0929, 0.2169, 0.8853]], "relaxed_in": "r²SCAN", "starting_structure": "a calculated one, made by putting other elements into a structure from the Materials Project or the Crystallography Open Database and relaxing it with the learned potential PET-OMat"}, "values": {"host_band_gap_eV": 5.52, "stable_charges": [2, 1, 0], "further_charges_may_be_stable": true, "transition_levels": [{"charges": "+2/+1", "above_valence_band_eV": 2.73, "below_conduction_band_eV": 2.79}, {"charges": "+1/0", "above_valence_band_eV": 2.75, "below_conduction_band_eV": 2.77}]}, "ground_state": {"method": "r²SCAN", "program": "our DFT code", "energy_above_hull_meV_per_atom": 46, "magnetic_order": "none"}, "notes_on_the_results": {"notes": ["As the Fermi level rises through the gap, the defect's charge goes from +2 to +1, then 0. (+2/+1) lies 2.73 eV above the valence-band top and 2.79 eV below the conduction-band bottom. (+1/0) lies 2.75 eV above the valence-band top and 2.77 eV below the conduction-band bottom. No negative state was found to be stable in the gap.", "Counting from the valence-band top, the study from r²SCAN's energies, in HSE06's gap of 3.9 eV, has (+2/0) at 1.70 eV. That puts (+2/0) 2.17 eV below HSE06's conduction-band bottom.", "At a charge of +2, it has 4 O at 2.02 to 2.05 Å, where Ba had 6 O at 2.57 to 2.87 Å (of which 2 O are now 3.09 to 3.48 Å away), and lies 0.5 Å off the site, and one O atom has moved 1.1 Å towards the defect's site. At a charge of +1, with one unpaired electron and 46% of the atoms' spin on one Sn, it has 3 O at 2.06 Å, where Ba had 6 O at 2.57 to 2.87 Å (of which 3 O are now 3.18 to 3.51 Å away), and lies 0.6 Å off the site. At a charge of 0, it has 3 O at 2.15 to 2.18 Å, where Ba had 6 O at 2.57 to 2.87 Å (of which 3 O are now 3.20 to 3.53 Å away), and lies 0.5 Å off the site.", "At a charge of +1, DD-RSH-CAM leaves a force of 0.9 eV/Å, net of any in the perfect cell, on an atom, so that state might gain up to some tenths of an eV by relaxing.", "No run was made at a negative charge, since the search stops where PBEsol shows no level of the defect's own for more electrons, so such a state isn't ruled out.", "The charge +1 is stable by only 0.01 eV, which is within this method's error, so it may not be stable at all. In our tests on nine oxides of Zn, Cd or main-group metals, DD-RSH-CAM's gap was always wider than the measured one, by 0.7 eV on average. So this gap may be too wide, and levels may lie nearer one edge or both than is given."]}, "run_times": {"this_property": ["Our DFT code, r²SCAN DFPT permittivity and Born charges with their ground state (13 atoms, 48 k-points, further k-points of its own for the field's response): 17 s on 4 vCPUs (AMD EPYC 9R45).", "Our DFT code, RPA@r²SCAN dielectric matrix at one q-point with its ground state (13 atoms, 4 k-points, 879 empty bands, 150 eV screening cutoff): 28 s on 16 vCPUs (AMD EPYC).", "Our DFT code, DD-RSH-CAM single point (13 atoms, 48 k-points): 66 s on 16 vCPUs (AMD EPYC).", "Our DFT code, DD-RSH-CAM's screened stand-in single point with band energies (13 atoms, 48 k-points, bands at 3 k-points): 2.7 min on 16 vCPUs (AMD EPYC).", "Our DFT code, r²SCAN single point (13 atoms, 48 k-points): 6 s on 4 vCPUs (AMD EPYC 9R45).", "Our DFT code, HSE06 single point with band energies (13 atoms, 48 k-points, bands at 3 k-points): 82 s on 16 vCPUs (AMD EPYC).", "Our DFT code, r²SCAN single point with band energies (13 atoms, 100 k-points, bands at 4 k-points): 16 s on 4 vCPUs (AMD EPYC).", "Our DFT code, r²SCAN DFPT Γ-point phonons, permittivity and Born charges with their ground state (13 atoms, 48 k-points, further k-points of its own for the field's response): 29 s on 16 vCPUs (AMD EPYC).", "pydefect, finite-size charge corrections, 10 runs: 1 to 3 s each on 4 vCPUs, summing to 21 s.", "Its runs, timed or not, include those on the perfect crystal, and the semilocal search for the defect's structures."]}}